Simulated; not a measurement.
{"step": "HCOOH* + I* → HCOO* + HI*", "face": "Mo(321)", "about": "Part of a network of reactions for the thermal atomic layer deposition of Mo on itself. The slab was cut from the crystal at rev-vdW-DF2's lattice (a = 3.149 Å), and is 8.2 Å thick, with its lowest 45% of atoms held. It has narrow (110) terraces, between close-packed steps. In rev-vdW-DF2's tests of this slab with Cl, CO and an adatom, a finer k-mesh than the energies' moved an energy of adsorption by up to 0.02 eV (0.9%), a wider cell (where the site was the same) by 0.010 eV (0.5%), and more held layers by 0.007 eV (0.4%), where the percentages are of those energies' mean size.", "method": "Plane-wave PAW DFT in our DFT code. rev-vdW-DF2 made the structures and vibrations, from starts that learned potentials proposed, and r²SCAN+rVV10, optB88-vdW and RPBE are single points on those structures. optB88-vdW is close kin to rev-vdW-DF2, so their agreement shows little, and RPBE has no dispersion, so it binds large fragments too weakly. A star marks what is adsorbed. Each fragment is alone in its cell on a clean face, where a film that grows is crowded and rough. Energies are electronic, with no zero-point energy unless they say so. The slab is Mo66, with its lowest 30 atoms held, in a cell of 1.11 nm² by 25 Å, with a dipole correction. Its k-mesh is 2×2 shifted for structures and 3×3 for energies, which are extrapolated from a Gaussian smearing of 0.2 eV. Each energy had a search for lower electronic states. rev-vdW-DF2's also tested for a magnet, and the other methods have spin only where it found one. Wavenumbers are with the slab held still, so by the reduced mass the stretch of a bond to one of its atoms is too low, by up to about half where that atom is much the lighter. Reactants and products are each at their lowest found, and apart, from runs that aren't among those timed here. Atoms count as bonded within 1.22 times the sum of their covalent radii plus 0.1 Å, and hollows of different stacking aren't told apart.", "search": "The learned potential PET-MAD began 18 scans and 40 guesses with the bonds half made, and refined the lowest, which it also tried at 24 other places. Another learned potential climbed from 32 copies of the lowest tops. DFT tried 2 of the lowest paths, and a lower one may exist. Moves between sites and conformers are taken to be faster than the step. One calculator jumped between all these structures, which is the likely cause of any warning on its trajectory's energy.", "known_errors": ["Against 15 barriers of small molecules on Ru, Rh, Ir and NiAl, derived from measurements (three are those of functionals that match molecular beams, one of them RPBE), the mean absolute error was 0.41 eV (46% of the mean size) in rev-vdW-DF2, 0.50 (55%) in r²SCAN+rVV10, 0.35 (39%) in optB88-vdW and 0.16 (18%) in RPBE. On average rev-vdW-DF2 put the 7 from the gas 0.56 eV (77%) too low, the 5 splittings on the surface 0.29 eV (31%) too low and the 3 recombinations 0.28 eV (22%) too high. In rev-vdW-DF2, 29 differences between them of over 0.2 eV (0.87 on average) were 58% off, and 86% had the right sign. So rev-vdW-DF2 missed our pass mark (0.2 eV and 25%, with differences under 50% off and 85% right in sign). RPBE met it. Trends between faces are barely tested. No measured case had a halogen, a precursor or a large ligand, or was on Mo or a silicide.", "A random 162 steps were searched again on PET-MAD alone, about three times as hard and from another seed. In rev-vdW-DF2 its top was over 0.1 eV lower (about 14% of a typical barrier) in 24, and that much higher in 11. Only 10 of the lower ones were converged saddles that lead to the products, and those were at most 0.5 eV lower.", "As a test of the program alone, VASP made r²SCAN+rVV10 single points on the same structures for 1099 steps of smaller fragments without spin. Its barriers differed from our DFT code's by a mean 0.004 eV (0.6% of their mean size), and by at most 0.03."], "outcome": "The top is a saddle that was converged on DFT's forces, with a negative curvature along its mode. DFT relaxations from its two sides gave the structures before and after it. Those could stop at 0.05 eV/Å, so either may be a shelf and no true minimum.", "top_above_the_reactants_eV": {"rev-vdW-DF2": 1.25, "r²SCAN+rVV10": 1.45, "optB88-vdW": 1.14, "RPBE": 1.13, "range": "0.32 eV, 26% of their mean size (0.31 eV without RPBE)"}, "reaction_energy_eV": {"rev-vdW-DF2": 1.07, "r²SCAN+rVV10": 1.26, "optB88-vdW": 0.99, "RPBE": 0.98, "range": "0.28 eV, 26% of their mean size (0.27 eV without RPBE)", "signs": "agree"}, "rates": {"about": "By transition-state theory, at kT/h over the highest in free energy of the top and the two sides, with no tunnelling, diffusion or count of equivalent paths. Where two fragments meet, a constant is per site, and is to be multiplied by both coverages. The adsorbate's atoms vibrate harmonically on a rigid slab, with imaginary modes and those under 50 cm⁻¹ raised to that, which understates the entropy of what is loosely bound.", "°C": [200, 300, 400], "forward": {"rev-vdW-DF2_zero_point_change_to_the_top_eV": -0.12, "rev-vdW-DF2_prefactor_over_the_top_at_300_°C_per_s": "6.5e+12", "log10_rate_constant_per_s": {"rev-vdW-DF2": [0.8, 2.9, 4.4], "r²SCAN+rVV10": [-1.3, 1.2, 2.9], "optB88-vdW": [1.9, 3.8, 5.2], "RPBE": [2.0, 4.0, 5.3], "range": [3.3, 2.8, 2.4], "range_without_RPBE": [3.2, 2.6, 2.3]}}, "backward": {"rev-vdW-DF2_zero_point_change_to_the_top_eV": 0.0, "rev-vdW-DF2_prefactor_over_the_top_at_300_°C_per_s": "1.9e+12", "log10_rate_constant_per_s": {"rev-vdW-DF2": [10.3, 10.7, 10.9], "r²SCAN+rVV10": [10.3, 10.6, 10.9], "optB88-vdW": [10.6, 10.9, 11.1], "RPBE": [10.7, 11.0, 11.2], "range": [0.4, 0.4, 0.3], "range_without_RPBE": [0.3, 0.3, 0.2]}}}, "in_rev-vdW-DF2": {"apart": {"HCOOH*": "O to 1 Mo (×2); C to 2 Mo", "I*": "I to 3 Mo", "HI*": "I to 2 Mo", "HCOO*": "O to 1 Mo (×2)"}, "along_the_path": {"before": {"eV_against_the_top_on_the_structures_mesh": -0.48, "parting_O4–H5_Å": 0.98, "forming_H5–I6_Å": 3.43, "bonded": "O to 1 Mo (×2); I to 2 Mo"}, "top": {"eV_against_the_top_on_the_structures_mesh": 0.0, "parting_O4–H5_Å": 1.73, "forming_H5–I6_Å": 1.7, "bonded": "O to 1 Mo (×2); I to 1 Mo"}, "after": {"eV_against_the_top_on_the_structures_mesh": -0.02, "parting_O4–H5_Å": 2.51, "forming_H5–I6_Å": 1.69, "bonded": "O to 1 Mo (×2); I to 1 Mo"}}, "at_the_top": {"bonds_to_the_slab_Å": {"O1–Mo(s)": [2.12], "O4–Mo(s)": [2.15], "I6–Mo(s)": [2.83]}, "own_bonds_Å": {"O1–C2": 1.26, "C2–H3": 1.1, "C2–O4": 1.28, "H5–I6": 1.7}, "bader_charge_e": -0.68, "bader_charges_e": {"O1": -1.18, "C2": 1.57, "H3": 0.08, "O4": -1.17, "H5": 0.1, "I6": -0.07}, "work_function_eV": {"clean": 4.45, "with_it": 3.85}, "d_band_centre_of_the_bonded_atoms_when_clean_eV": -0.15, "largest_move_of_a_slab_atom_Å": 0.16, "wavenumbers_cm-1": "34i 15 60 87 111 122 268 284 318 422 442 738 946 1275 1332 1481 1669 2981", "structure_Å": "O1 0.00 0.00 2.19; C2 -0.75 0.81 2.79; H3 -0.62 0.93 3.88; O4 -1.66 1.50 2.22; H5 -2.74 2.57 3.03; I6 -4.05 3.64 2.84; Mo(s) 0.07 -0.46 0.12; Mo(s) -1.97 1.46 0.09; Mo(s) -3.98 3.30 0.04"}}, "run_times": ["a search for a fragment's poses with the learned potential PET-MAD (71 atoms): 361 s on 16 vCPUs (Intel Xeon).", "a search for a step's saddles with the learned potential PET-MAD (72 atoms): 833 s on 16 vCPUs (AMD EPYC).", "rev-vdW-DF2 search for a saddle and its ends in our DFT code, with the learned potential PET-MAD choosing the steps, 2 runs (72 atoms): 388 to 1,538 s each on 16 vCPUs (AMD EPYC).", "rev-vdW-DF2 relaxation of a slab in our DFT code (66 atoms): 29 s on 16 vCPUs (AMD EPYC).", "rev-vdW-DF2 single point on a slab in our DFT code, with a search for lower electronic states, 3 runs (66 to 72 atoms): 16 to 311 s each on 16 vCPUs (AMD EPYC).", "r²SCAN+rVV10 single point on a slab in our DFT code, with a search for lower electronic states, 2 runs (66 to 72 atoms): 117 to 253 s each on 16 vCPUs (AMD EPYC, Intel Xeon).", "optB88-vdW single point on a slab in our DFT code, with a search for lower electronic states, 2 runs (66 to 72 atoms): 36 to 54 s each on 16 vCPUs (AMD EPYC).", "RPBE single point on a slab in our DFT code, with a search for lower electronic states, 2 runs (66 to 72 atoms): 34 to 45 s each on 16 vCPUs (AMD EPYC).", "searches for saddles and their ends with a learned potential, and not DFT (72 atoms): 37 s on one shared H100.", "rev-vdW-DF2 force constants of an adsorbate by finite differences in our DFT code (72 atoms): 542 s on 16 vCPUs (AMD EPYC)."]}